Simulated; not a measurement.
{"material": "amorphous Si₃₃Ge₃₂Te₃₅", "nominal_atomic_percent": {"Ge": 32.0, "Si": 33.0, "Te": 35.0}, "how_its_cells_were_made": "A learned potential (a NEP) cooled 6 melts of about 100 atoms (starting temperature 1200 K) at 0.7 K/ps, under 0.3 GPa, and another, PET-MAD, annealed them. VASP, in r²SCAN+rVV10 without spin, then relaxed each glass's atoms and volume at 0 K. The melts were cooled under a load, which was chosen to bring six trial glasses near their measured densities. So fast a quench leaves more disorder than a real glass has, and the composition may really crystallise or unmix.", "cell": "Number 1 of 6. One cell's values scatter about the glass's.", "atoms_in_the_cell": {"Ge": 32, "Si": 33, "Te": 35}, "structure": {"method": "A learned potential's quench, last relaxed in r²SCAN+rVV10 by our DFT code.", "cubic_cell_side_angstrom": 14.044, "positions_angstrom": {"Ge": [[2.59, 1.64, 2.52], [7.4, 0.65, 4.83], [13.71, 9.69, 7.03], [8.13, 7.75, 12.85], [13.51, 3.46, 6.83], [8.04, 0.93, 13.94], [2.48, 4.05, 2.29], [11.04, 3.5, 6.62], [0.17, 2.55, 4.63], [9.24, 9.22, 0.48], [6.26, 4.09, 4.74], [11.59, 8.54, 0.62], [13.33, 13.44, 6.96], [7.36, 6.73, 2.85], [0.0, 11.89, 1.52], [13.83, 5.9, 6.85], [6.16, 13.23, 7.06], [8.35, 9.05, 2.85], [2.37, 3.05, 9.93], [7.41, 12.75, 13.03], [2.4, 2.61, 12.42], [11.76, 3.18, 0.01], [9.13, 8.3, 10.62], [12.22, 1.32, 3.89], [3.17, 3.16, 6.39], [2.4, 1.06, 4.9], [0.63, 0.95, 12.76], [0.13, 2.55, 9.0], [12.75, 9.74, 2.48], [6.52, 10.63, 3.89], [6.64, 2.98, 11.41], [9.34, 11.26, 13.19]], "Si": [[2.57, 4.47, 13.97], [8.28, 5.43, 13.56], [13.1, 4.9, 1.04], [12.54, 1.96, 12.14], [5.43, 0.95, 11.0], [11.34, 6.37, 1.56], [6.33, 4.08, 13.53], [9.97, 4.12, 12.6], [0.7, 5.8, 13.61], [9.14, 5.59, 1.65], [6.49, 2.36, 1.09], [11.13, 6.99, 10.0], [4.52, 5.54, 13.39], [13.74, 6.38, 4.47], [13.15, 8.81, 12.88], [12.99, 3.75, 10.68], [7.34, 2.55, 3.25], [6.36, 9.75, 7.3], [10.84, 4.69, 10.45], [9.74, 0.18, 1.34], [13.2, 7.57, 10.91], [0.23, 4.48, 3.11], [3.86, 0.72, 12.72], [8.84, 2.16, 12.04], [9.4, 3.59, 2.87], [4.39, 6.18, 11.12], [10.93, 2.06, 1.98], [0.34, 5.58, 11.29], [2.39, 5.46, 10.05], [10.16, 4.8, 4.75], [1.37, 12.86, 4.54], [11.48, 6.6, 3.88], [5.94, 8.84, 12.93]], "Te": [[11.59, 7.22, 7.5], [0.67, 9.34, 9.8], [4.65, 0.55, 1.17], [3.73, 0.95, 9.11], [5.29, 8.56, 5.37], [3.86, 5.14, 4.29], [6.44, 5.18, 9.98], [10.48, 1.07, 5.86], [1.36, 8.24, 13.9], [5.75, 2.78, 6.9], [7.11, 13.19, 10.49], [2.06, 6.83, 7.91], [0.36, 0.99, 1.31], [7.8, 7.92, 8.38], [1.58, 11.8, 6.81], [4.5, 8.67, 10.85], [11.33, 12.66, 0.11], [5.55, 11.13, 14.0], [13.39, 11.05, 11.71], [8.0, 6.01, 5.43], [13.79, 0.07, 9.49], [2.48, 11.64, 2.66], [8.02, 11.27, 6.14], [10.74, 9.05, 4.26], [0.71, 8.59, 3.88], [11.73, 11.37, 7.45], [4.83, 7.59, 0.8], [9.76, 10.8, 10.65], [8.74, 12.9, 3.18], [9.34, 3.81, 8.58], [4.91, 13.45, 4.67], [12.87, 12.73, 3.85], [4.72, 11.21, 8.41], [10.64, 0.8, 10.85], [2.21, 12.86, 12.49]]}}, "density": {"method": "The volume that VASP's r²SCAN+rVV10 gave after the learned potential's quench.", "known_error": "It was about 4% under the measured density in 32 chalcogenide glasses and films.", "g_per_cm3": 4.63}, "thermal_conductivity": {"method": "Calculated by the harmonic theory of Allen and Feldman, in r²SCAN+rVV10 without spin, by our plane-wave PAW DFT code. That relaxed the cell's atoms again at its volume, to 0.003 eV/Å, and found its force constants by perturbation theory, at 300 eV and Γ. They were interpolated to 4×4×4 wavevectors, with the long-ranged forces of the Born charges. A mode's diffusivity sums its couplings to the others by the heat flux, and we gave that sum's delta function a Gaussian's standard deviation of 0.5 meV, which is four spacings of the lower half of the modes. The modes have Bose–Einstein statistics, and the structure is frozen at every temperature. Anharmonicity, the long free paths of sound waves, any electrons' heat and a film's interfaces are left out.", "known_error": "It usually reads low, and it failed its check on changes. For about 35 chalcogenide glasses and films at room temperature, it gave a median of about 0.75 of the measured value, and 0.6 to 1.15 for eight in ten. Most bulk selenides read about 0.7, as did Ge₂Sb₂Te₅, the best-measured film, while one laboratory's films and two Te-rich glasses mostly read high. It followed the changes among bulk Ge–Ga–Se glasses, but among like tellurides it did worse than assuming none. Other temperatures are unchecked, and many such glasses soften or crystallise below 600 K.", "at_300_k_w_per_m_k": 0.173, "along_x_y_and_z_at_300_k_w_per_m_k": [0.189, 0.156, 0.174], "by_temperature_w_per_m_k": {"100 K": 0.149, "150 K": 0.162, "200 K": 0.168, "250 K": 0.171, "300 K": 0.173, "400 K": 0.175, "500 K": 0.176, "600 K": 0.176}}, "dielectric_response": {"method": "Perturbation theory in r²SCAN+rVV10 by our DFT code, on one shifted k-point, with the ions' part from the harmonic modes at Γ. One soft mode can dominate that part in a cell.", "known_error": "These weren't checked against measurements, and defect levels in a quenched cell's gap can inflate them. In 99 chalcogenide cells the electronic constant was a median 6% above that of a method in VASP, and the static one 9%. In this cell, the program warned that the k-points may be too few for this response.", "electronic_dielectric_constant": 15.5, "static_dielectric_constant": 21.7, "mean_born_charges_e": {"Ge": 1.0, "Si": 0.53, "Te": -1.42}}, "run_times": ["r²SCAN+rVV10 relaxation, perturbation theory with a field and Allen–Feldman sums in our DFT code (100 atoms): 728 s on 16 vCPUs (AMD EPYC)."]}